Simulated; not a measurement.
{"material": "amorphous Al₇₉Sr₂₁ oxide", "family": "amorphous high-κ oxides", "design": {"base": "Al", "second": "Sr", "second_percent": 21, "third": null, "third_percent": 0, "fourth": null, "fourth_percent": 0, "nitrogen": 0}, "nominal_atomic_percent": {"Al": 32.99, "O": 58.25, "Sr": 8.77}, "method": "One cell of this glass, which learned potentials quenched from the melt and DFT then relaxed. One cell's values scatter about the glass's. Springs kept the hot anions from pairing. So fast a quench leaves more disorder than a real glass has, and the composition may really crystallise or unmix. VASP then calculated the cells in r²SCAN+rVV10 at one k-point, without spin. A cell counts as relaxed if no force is over 0.15 eV/Å. A learned potential proposes how the ions follow a strain or a field, and directions in which it slides are pinned. That can leave one cell's modulus a fifth too high. The moduli are Voigt's averages, an upper bound. Neighbours are counted within 1.32 times the cation's usual distance to its three nearest anions, and their means are over the cations. The mean bond length averages each kind of bond's median. The formation energy is from the elements' crystals and molecules, whose runs had their own cutoff and k-meshes, with no correction. The electrons' responses are plain r²SCAN's. The spectrum is of independent electrons on a finer mesh, with the empty bands raised by HSE06's shift. Tauc's line is fitted where α is 30,000 to 200,000 per cm, and no gap is given where it ends well below the cells' lowest transitions. The index is at 633 nm, from ε∞ in a finite field, with that spectrum's dispersion.", "check_against_measurements": {"summary": "Against measurements on dense films and bulk glasses of oxides and oxynitrides, this method's mean error, and its root-mean-square error in a change, were: density 1% low and 5% (45 cases); Young's modulus 18% low and 21% (29 cases); index 1% high and 3% (34 cases); dielectric constant κ 3% low and 37% (76 cases); Tauc gap 13% low and 23% (31 cases, and 1 with no value). Over amorphous materials of all sorts, they were 1% high and 2% for 50 bond lengths, and 1% high and 13% for 53 coordination numbers. No formation energy or thermal conductivity was compared.", "properties": {"density": {"bar": "met", "least_change_taken_as_resolved": "12%"}, "Young's modulus": {"bar": "missed, with an error in a change of 21% (23% among films), against a bar of 11% and 64% for predicting no change", "least_change_taken_as_resolved": "26%"}, "refractive index": {"bar": "missed, with an error in a change of 4.1% among films, against a bar of 3.5% and 19% for predicting no change", "least_change_taken_as_resolved": "7%"}, "dielectric constant κ": {"bar": "missed, with an error in a change of 37% (45% among films), against a bar of 15% and 90% for predicting no change", "least_change_taken_as_resolved": "57%"}, "Tauc gap": {"bar": "missed, with an error in a change of 23%, against a bar of 9% and 39% for predicting no change", "least_change_taken_as_resolved": "26%"}, "mean bond length": {"bar": "missed, with an error in a change of 2.7% among films, against a bar of 2% and 22% for predicting no change", "least_change_taken_as_resolved": "4%"}, "mean coordination number": {"bar": "missed, with an error in a change of 13% (15% among films), against a bar of 10% and 69% for predicting no change", "least_change_taken_as_resolved": "17%"}}}, "atoms_in_the_cell": {"Al": 34, "O": 60, "Sr": 9}, "density_g_per_cm3": 3.299, "youngs_modulus_gpa": 96.176, "mean_coordination": 4.674, "mean_bond_length_angstrom": 2.025, "formation_energy_ev_per_atom": -3.258, "static_dielectric_constant": 8.943, "refractive_index": 1.656, "tauc_gap_ev": 5.288, "bulk_modulus_gpa": 80.62, "shear_modulus_gpa": 36.957, "electronic_dielectric_constant": 2.696, "hse06_gap_between_levels_at_gamma_ev": 4.671, "failures": [], "structure_from_the_learned_potential": {"cubic_cell_side_angstrom": 11.041, "positions_angstrom": {"Al": [[8.549, 9.531, 10.382], [1.964, 5.591, 2.252], [10.687, 4.887, 0.553], [0.608, 0.902, 6.009], [7.866, 1.399, 3.009], [10.718, 7.901, 1.505], [3.363, 0.462, 10.278], [7.205, 7.933, 5.392], [3.487, 1.828, 7.01], [4.131, 6.146, 9.798], [8.542, 5.41, 6.989], [1.288, 7.868, 4.135], [0.158, 10.404, 3.272], [2.867, 10.4, 4.976], [5.792, 9.639, 0.422], [1.581, 7.951, 10.175], [8.995, 4.081, 2.957], [9.172, 2.413, 5.743], [2.231, 10.291, 7.848], [8.505, 2.927, 0.251], [3.343, 4.015, 4.464], [9.385, 6.853, 4.356], [10.973, 5.401, 8.809], [2.63, 4.322, 7.733], [0.351, 10.646, 0.214], [6.974, 7.317, 8.565], [5.198, 9.358, 3.325], [7.332, 3.927, 9.274], [4.87, 1.401, 4.421], [4.129, 6.862, 3.856], [3.979, 7.559, 1.226], [4.448, 3.162, 9.743], [8.924, 10.661, 5.211], [8.292, 9.294, 2.554]], "O": [[7.748, 1.811, 1.346], [8.432, 10.84, 3.504], [8.38, 8.216, 9.18], [8.504, 9.128, 5.812], [2.891, 3.608, 6.127], [0.388, 0.35, 1.874], [10.088, 5.988, 7.409], [3.866, 2.588, 3.557], [6.498, 7.872, 6.99], [8.926, 2.569, 3.963], [10.86, 2.429, 6.184], [5.0, 1.692, 6.151], [0.948, 4.272, 7.969], [9.951, 10.632, 10.212], [2.969, 9.554, 6.443], [10.251, 9.012, 2.837], [3.707, 6.056, 2.208], [7.363, 4.267, 11.001], [3.029, 7.177, 10.832], [1.093, 7.132, 2.506], [8.402, 3.741, 6.541], [3.456, 0.427, 8.399], [4.181, 10.221, 0.08], [6.36, 1.835, 3.711], [8.075, 7.809, 3.55], [2.682, 7.108, 4.856], [2.359, 0.973, 5.658], [7.349, 4.621, 2.798], [3.26, 2.89, 8.472], [8.726, 8.768, 0.922], [5.925, 3.002, 8.821], [1.322, 4.626, 0.956], [8.432, 0.916, 6.267], [9.989, 6.387, 1.069], [4.046, 1.967, 10.968], [4.581, 5.277, 4.593], [6.453, 9.843, 2.196], [10.899, 7.447, 5.084], [0.652, 0.012, 7.502], [6.956, 10.291, 10.312], [1.902, 4.446, 3.587], [7.502, 5.509, 8.402], [1.622, 9.659, 3.974], [8.08, 6.326, 5.556], [10.279, 4.339, 9.997], [0.715, 8.886, 0.408], [10.653, 0.029, 4.837], [5.56, 8.029, 4.498], [4.39, 10.747, 4.129], [3.305, 5.777, 8.285], [5.414, 7.142, 9.252], [9.905, 5.263, 3.827], [8.464, 2.47, 9.534], [9.749, 3.597, 1.402], [4.465, 4.655, 10.623], [5.604, 7.883, 0.747], [3.838, 8.452, 2.731], [0.435, 6.848, 9.553], [1.598, 0.656, 10.556], [1.906, 8.97, 8.853]], "Sr": [[10.863, 2.033, 8.927], [6.847, 0.819, 8.278], [10.409, 8.45, 7.679], [6.533, 4.056, 5.002], [5.613, 3.371, 1.591], [7.536, 6.465, 1.078], [1.966, 2.324, 1.649], [4.139, 7.582, 6.965], [0.509, 4.882, 5.558]]}}, "structure_relaxed_by_dft": {"cubic_cell_side_angstrom": 11.03, "positions_angstrom": {"Al": [[8.553, 9.519, 10.367], [1.953, 5.593, 2.249], [10.669, 4.881, 0.55], [0.61, 0.908, 6.003], [7.869, 1.386, 3.008], [10.684, 7.901, 1.493], [3.359, 0.464, 10.266], [7.195, 7.922, 5.382], [3.487, 1.834, 7.005], [4.124, 6.15, 9.795], [8.528, 5.403, 6.985], [1.275, 7.873, 4.127], [0.149, 10.4, 3.265], [2.867, 10.395, 4.965], [5.792, 9.626, 0.423], [1.58, 7.949, 10.165], [9.001, 4.069, 2.952], [9.161, 2.41, 5.741], [2.236, 10.286, 7.84], [8.496, 2.903, 0.25], [3.339, 4.011, 4.457], [9.373, 6.843, 4.354], [10.96, 5.4, 8.798], [2.626, 4.322, 7.729], [0.35, 10.639, 0.209], [6.968, 7.314, 8.56], [5.197, 9.356, 3.318], [7.329, 3.916, 9.262], [4.882, 1.399, 4.424], [4.116, 6.864, 3.861], [3.968, 7.557, 1.233], [4.439, 3.168, 9.739], [8.921, 10.643, 5.214], [8.286, 9.278, 2.553]], "O": [[7.744, 1.791, 1.346], [8.426, 10.819, 3.508], [8.38, 8.207, 9.163], [8.498, 9.11, 5.811], [2.889, 3.609, 6.121], [0.365, 0.353, 1.861], [10.077, 5.98, 7.395], [3.874, 2.584, 3.557], [6.489, 7.853, 6.982], [8.928, 2.559, 3.957], [10.85, 2.434, 6.177], [5.003, 1.69, 6.152], [0.944, 4.269, 7.963], [9.944, 10.628, 10.196], [2.97, 9.554, 6.434], [10.241, 8.999, 2.844], [3.693, 6.057, 2.215], [7.356, 4.244, 10.99], [3.022, 7.176, 10.83], [1.081, 7.13, 2.501], [8.387, 3.733, 6.544], [3.456, 0.433, 8.391], [4.186, 10.217, 0.075], [6.369, 1.832, 3.712], [8.063, 7.797, 3.549], [2.663, 7.104, 4.855], [2.357, 0.978, 5.65], [7.353, 4.6, 2.783], [3.252, 2.891, 8.47], [8.742, 8.756, 0.92], [5.916, 2.991, 8.823], [1.317, 4.632, 0.947], [8.429, 0.91, 6.268], [9.965, 6.374, 1.072], [4.031, 1.971, 10.962], [4.57, 5.28, 4.592], [6.457, 9.833, 2.188], [10.884, 7.446, 5.085], [0.658, 0.015, 7.494], [6.957, 10.265, 10.302], [1.899, 4.434, 3.573], [7.493, 5.506, 8.402], [1.619, 9.659, 3.96], [8.07, 6.315, 5.551], [10.264, 4.338, 9.983], [0.706, 8.879, 0.402], [10.644, 0.032, 4.835], [5.553, 8.024, 4.491], [4.397, 10.739, 4.134], [3.301, 5.778, 8.282], [5.412, 7.148, 9.259], [9.897, 5.251, 3.831], [8.457, 2.457, 9.523], [9.747, 3.578, 1.396], [4.463, 4.66, 10.62], [5.597, 7.874, 0.763], [3.828, 8.455, 2.733], [0.436, 6.85, 9.532], [1.596, 0.661, 10.541], [1.929, 8.966, 8.849]], "Sr": [[10.852, 2.031, 8.918], [6.842, 0.809, 8.277], [10.403, 8.441, 7.641], [6.534, 4.074, 4.976], [5.607, 3.34, 1.595], [7.513, 6.439, 1.067], [1.949, 2.33, 1.635], [4.129, 7.583, 6.962], [0.517, 4.878, 5.554]]}}, "run_times": ["melt and quench on the learned potential PET-MAD-S 1.6 (with VASP's single points, to correct its pressure), 6 runs (98 to 103 atoms): 5,822 to 6,178 s each on 4 vCPUs (AMD EPYC).", "r²SCAN+rVV10 relaxation in VASP, 6 runs (98 to 103 atoms): 201 to 1,181 s each on 16 vCPUs (AMD EPYC, Intel Xeon).", "r²SCAN response to a field in VASP, 4 runs (103 atoms): 605 to 1,224 s each on 16 vCPUs (AMD EPYC, Intel Xeon).", "r²SCAN+rVV10 force constants in VASP, 4 runs (103 atoms): 427 to 936 s each on 16 vCPUs (AMD EPYC, Intel Xeon).", "r²SCAN+rVV10 elastic constants in VASP, 6 runs (98 to 103 atoms): 649 to 1,147 s each on 16 vCPUs (AMD EPYC, Intel Xeon).", "HSE06 levels in VASP, 4 runs (103 atoms): 147 to 230 s each on 16 vCPUs (Intel Xeon).", "r²SCAN optical spectrum in VASP, 4 runs (103 atoms): 322 to 687 s each on 16 vCPUs (AMD EPYC, Intel Xeon)."]}